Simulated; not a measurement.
{"formula": "KAg2IrCl6", "space_group": "R-3", "property": "orbital make-up of the electronic states", "method": {"name": "r²SCAN+rVV10, with Löwdin's projections of the states", "program": "our DFT code", "known_error": "In our tests on 61 crystals, our DFT code and VASP agreed within 0.05 eV on a centre and 1 point on a share nine times in ten, but another choice of orbitals often changes a share by 10 to 60% of itself, and typically moves a centre by 0.1 eV, or by 0.3 for an early metal's d and 0.7 for a metal's p."}, "notes": ["Our DFT code projects the states on free atoms' orbitals, made orthogonal by Löwdin's method, and our own script averages over energy, so counts and shares are approximate.", "A shell's centre is the mean energy of the middle 80% of its filled states, over all its element's atoms, and its marks are the means around their 10% and 90% points. Its count includes its share of the bonds, so a formally empty shell has one too.", "Energies are from the valence-band top, and states are counted down to −12 eV, or −17 for K 3p and Cl 3p. A shell may have gaps between its marks, so its centre is a mean and needn't be a level. Weight in a distant band can pull a mark far out, and the centre too.", "The shares of the highest filled and the lowest empty state are means over any states that are degenerate with them. Those within 0.3 eV can differ, since a flatter band nearby can outweigh that state.", "The rest of the states lies in shells that aren't named, such as most elements' outer s, or in no orbital, as between the atoms. Most metals' empty p shells aren't projected on, so their neighbours' counts and shares take in part of that weight.", "These states are calculated without spin–orbit coupling, which would split Ir 5d.", "The remaining notes are on the crystal's structure and ground state.", "r²SCAN+rVV10 puts Cu's and Ag's filled d levels too high, so such a compound's gap is typically 1 to 2 eV too narrow, and can close."], "values": {"filled_shells": {"K 3p": {"electrons_per_atom": 6.0, "centre_eV": -12.97, "lower_mark_eV": -13.0, "upper_mark_eV": -13.0}, "Ag 4d": {"electrons_per_atom": 9.9, "centre_eV": -1.91, "lower_mark_eV": -3.6, "upper_mark_eV": -0.6}, "Ir 5d": {"electrons_per_atom": 7.4, "centre_eV": -2.32, "lower_mark_eV": -5.2, "upper_mark_eV": -0.1}, "Cl 3p": {"electrons_per_atom": 5.5, "centre_eV": -3.34, "lower_mark_eV": -5.2, "upper_mark_eV": -0.8}}, "shares_within_0.3_eV_of_the_valence_band_top_percent": {"Ir 5d": 43, "Cl 3p": 37, "Ag 4d": 18, "the rest": 2}, "shares_within_0.3_eV_of_the_conduction_band_bottom_percent": {"Ir 5d": 52, "Cl 3p": 37, "the rest": 11}, "shares_of_the_highest_filled_state_percent": {"Ir 5d": 43, "Cl 3p": 39, "Ag 4d": 17, "the rest": 1}, "shares_of_the_lowest_empty_state_percent": {"Ir 5d": 52, "Cl 3p": 33, "the rest": 15}}, "structure": {"cell": {"a": 6.665, "c": 20.228}, "sites": [["K", "3a", 0, 0, 0], ["Ag", "6c", 0, 0, 0.1815], ["Ir", "3b", 0, 0, 0.5], ["Cl", "18f", 0.0095, 0.2924, 0.5672]], "relaxed_in": "r²SCAN+rVV10", "starting_structure": "a calculated one from the Alexandria database"}, "ground_state": {"method": "r²SCAN+rVV10", "program": "our DFT code", "energy_above_hull_meV_per_atom": 35, "magnetic_order": "none"}, "notes_on_the_results": {"notes": ["The highest energy at which K 3p holds most of the states is −12.95 eV, and the next band begins 7.05 eV above that."]}, "run_times": {"this_property": ["Our DFT code, r²SCAN+rVV10 single point with density of states (10 atoms, 5×5×5 k-mesh, 10×10×10 k-mesh for the density of states): 32 s on 16 vCPUs (Intel Xeon)."]}}